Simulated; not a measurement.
{"formula": "Ti2MoCo", "space_group": "P4/mmm", "property": "relaxed structure and formation energy", "method": {"name": "r²SCAN", "program": "dft", "known_error": "On magnetic metals in our tests, it missed measured formation enthalpies by 0.08 eV per atom and volumes by 2% on average. Its competing phases and elements may have used any of our builds. Put on one zero, their energies agreed within 0.13 meV per atom in nine of ten, but about one magnetic run in fifty ended in another state."}, "notes": ["A learned potential took the relaxation's first steps, and DFT finished it. No distortion of lower symmetry was looked for, except any that an order of spins or orbitals brings, so the crystal may be unstable against one.", "The hull is built from a list of measured and predicted phases of these elements, in the same method. Most of those were relaxed by a learned potential and then loosely by DFT, which in a few left the potential's cell as it was.", "In our tests the cohesive energies of 22 transition metals missed by 0.4 eV per atom on average, and a compound carries its elements' errors in proportion.", "The states at the Fermi level are averaged over about 0.1 eV.", "The formation energy is relative to ω-Ti (lower in r²SCAN than its usual form), bcc Mo and ferromagnetic fcc Co (lower in r²SCAN than its usual form).", "r²SCAN puts the magnetic metals Cr, Fe and Co too low in energy beside many of their compounds, so one that has been made can seem unstable, most of all where that element is among its competing phases. In our tests, the formation energies of CoSb, Co₂P, Zr₂Co, HfCo₂, FeGe, FeSi and Cr₃Si lay about 0.1 to 0.2 eV per atom above measured ones, but those of Pt's alloys with Cr or Fe (CrPt₃, FePt, FePt₃ and Fe₃Pt) lay about as far below.", "r²SCAN can give a metal moments that are too large, or that the real one lacks, and can choose the wrong order."], "structure": {"cell": {"a": 4.328, "c": 3.077}, "sites": [["Ti", "2e", 0, 0.5, 0.5], ["Mo", "1a", 0, 0, 0], ["Co", "1c", 0.5, 0.5, 0]], "relaxed_in": "r²SCAN", "before_relaxation": {"source": "a calculated one from the Open Quantum Materials Database", "space_group": "P4/mmm", "cell": {"a": 4.319, "c": 3.075}, "sites": [["Ti", "2e", 0, 0.5, 0.5], ["Mo", "1a", 0, 0, 0], ["Co", "1c", 0.5, 0.5, 0]]}}, "values": {"formation_energy_eV_per_atom": -0.201, "energy_above_hull_meV_per_atom": 62, "cohesive_energy_eV_per_atom": 5.13, "band_gap_eV": 0.0, "states_at_fermi_level_per_eV_per_atom": 0.68, "unenhanced_sommerfeld_coefficient_mJ_per_K2_per_mol_of_atoms": 1.59, "density_g_per_cm3": 7.22, "volume_Å3_per_atom": 14.41, "magnetic_order": "ferromagnetic", "kind_of_order_is_decided_in_this_method": true, "net_moment_μB_per_formula_unit": 0.37, "dimensions_of_bonding": 3, "is_polar": false, "nearest_neighbours_Å": {"Ti–Co": 2.66, "Ti–Mo": 2.66}, "neighbours": {"Ti": "4 Mo at 2.66 Å, 4 Co at 2.66 Å and 6 Ti (4 at 3.06 and 2 at 3.08 Å)", "Mo": "8 Ti at 2.66 Å, 4 Co at 3.06 Å and 2 Mo at 3.08 Å", "Co": "8 Ti at 2.66 Å, 4 Mo at 3.06 Å and 2 Co at 3.08 Å"}, "lowest_mixture_of_other_formulas": [{"formula": "TiCo", "space_group": "Pm-3m", "share_of_atoms": 0.5, "formation_energy_eV_per_atom": -0.408, "structure_is_from": "the Materials Project"}, {"formula": "Ti3Mo2", "space_group": "R-3m", "share_of_atoms": 0.312, "formation_energy_eV_per_atom": -0.101, "structure_is_by_analogy": true}, {"formula": "TiMo2", "space_group": "I4/mmm", "share_of_atoms": 0.188, "formation_energy_eV_per_atom": -0.147, "structure_is_from": "OQMD"}], "energy_above_that_mixture_meV_per_atom": 62}, "notes_on_the_results": {"notes": ["Another structure of this formula, one from the Materials Project in space group Fm-3m, lies 4 meV per atom above the crystal, which counts as a tie, and its volume is about 2% smaller."]}, "run_times": {"relaxation_and_ground_state": ["The learned potential PET-OMat, first guess at the structure, which DFT may not use (4 atoms): 7 s on 4 vCPUs (AMD EPYC).", "r²SCAN single point, 12 runs: from 7 s (4 atoms, 144 k-points, spin-polarised) to 75 s (16 atoms, 128 k-points, spin-polarised, light settings) on 4 vCPUs (Intel Xeon), summing to 6.6 min.", "r²SCAN single point, 2 runs (spin-polarised): 34 s (8 atoms, 1,792 k-points) and 76 s (16 atoms, 896 k-points) on 16 vCPUs (Intel Xeon).", "r²SCAN relaxation (4 atoms, 648 k-points, spin-polarised, 5 steps): 21 s on 4 vCPUs (Intel Xeon).", "r²SCAN relaxation, 4 runs (spin-polarised): from 18 s (4 atoms, 3,630 k-points, 5 steps) to 70 s (16 atoms, 896 k-points, 4 steps) on 16 vCPUs, summing to 2.6 min.", "r²SCAN single point with band energies (4 atoms, 3,584 k-points, bands at 333 k-points, spin-polarised): 9 s on 16 vCPUs (AMD EPYC).", "Together these used 1.7 vCPU-hours."]}}